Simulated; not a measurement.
{"film": "amorphous In–Ga–Zn oxide (In:Ga:Zn = 3:1:1)", "defect": "one added H", "method": "Plane-wave PAW DFT in VASP 6.6.1, with the potentials In_d, Ga_d_GW, Zn, O and H, at 450 eV, in a periodic amorphous cell of about 72 metal atoms, made self-consistent at the one k-point (¼, ¼, ¼). Each run begins with a rough one in PBEsol, which in a charged cell gives a BRMIX warning, as it starts from neutral atoms. Every run is a single point at a structure that r²SCAN relaxed in our DFT code, in a cell that a learned potential had quenched. A defect's structure is a minimum from a search about one site. It needn't be the lowest there, nor its charge the stable one. The cell has one defect for about 100 O, and a uniform background cancels any charge. Its O are matched to the perfect film's by the least movement, which also names any vacant site, and a distance from the defect is from the nearest of that site and its H. r²SCAN and LAK are meta-GGAs, and HSE06 is a screened hybrid. A quadrupole coupling, as NMR sees it, is C_Q = eQV_zz/h, where V_zz is the largest principal value in size of the electric field gradient at the nucleus, with the atoms at rest and no spin. η is that tensor's asymmetry, from 0 to 1, and near 1 the sign of C_Q means little. Q is 2.85783 for ²H, −25.58 for ¹⁷O, 772 for ¹¹⁵In, 107 for ⁷¹Ga and 122 for ⁶⁷Zn, in mb (Pyykkö, Mol. Phys. 116, 1328, 2018), the last good to 8%. The cores are frozen, so their polarisation is left out. The atoms described are any H, any hydroxyl's O, the nearest metal to any H on metal and, where electrons are trapped, the nearby metal or pair of metals whose spheres gain most s electrons in r²SCAN. Beside an H, those must also match the metals that hold the electrons in our DFT code. If that leaves no O or no metal, the most changed one is added, which is that within 4 Å whose 1s level the defect moves most, up or down. In, Ga and Zn count as bonded to O within 2.65, 2.35 and 2.5 Å, and to H within 2.45, 2.2 and 2.25, and H to O within 1.3.", "film's_making": "The film is modelled by 8 cubic, periodic and stoichiometric cells of 168 atoms, with no surface and no hydrogen of their own. A learned potential cooled each from a melt, at 10 K/ps from 1,900 to 700 K, at no pressure. r²SCAN relaxed the cells to zero pressure, though a cube keeps a shear stress of about 1 GPa, and aged them: it put a vacancy (neutral, and +2) or a proton at each O, or a hydride beside each metal atom, relaxed, undid that and relaxed again, and kept any form that was over 0.04 eV lower with no O–O or metal–metal bond. A wider search can still find lower ones. A sputtered or ALD film isn't made so, and its structure may differ.", "known_errors": "Against PySCF's r²SCAN with all electrons in 11 small molecules, the gradients at In, Ga and Zn were on average 10 to 12% too small with the usual potentials, and 2 to 4% with semicore ones, which free the next s and p shells. With either they were about 4% too small at O, and 3% too large at H. In four cells of amorphous InGaZnO₄, semicore potentials raised In's by 10%, Ga's by 9% and Zn's by 4%. No value here is corrected for that. In five defects' cells with the usual potentials, a cutoff of 600 eV or four k-points moved an element's in r²SCAN by under 1% on average. No larger cell was tried, and no second code has repeated a film.", "lab_check": "Against seven measured couplings of Zn, Ga and O in crystalline oxides and hydroxides, r²SCAN's median miss was 20%, which misses our bar of 15%, LAK's 20% and HSE06's 18%. r²SCAN's were 20 to 26% too small at three Ga, 43% at the one Zn, and up to 17% too large at three O. With semicore potentials, which we tried afterwards, its median miss was 18%. We found none at In or H, or in a film.", "series": "Quadrupole couplings: added H atoms in amorphous In–Ga–Zn oxide (In:Ga:Zn = 3:1:1)", "cell": {"name": "cell 5, site 99", "atoms_with_no_defect": "In42 Ga14 Zn14 O98", "side_Å": 13.07, "film's_density_g/cm³": 6.27}, "charge": "−1", "hydrogen_is": "a hydroxyl", "atoms_within_4_Å_of_the_defect_or_described_below,_by_their_numbers_in_this_cell,_xyz_in_Å": "H 168: 0.00 0.00 0.00; O 137: 0.31 -0.54 0.75; O 89: -0.44 1.77 -0.50; Zn 61: 2.14 -1.00 0.18; O 112: -0.08 -0.59 -2.36; O 99: 2.16 0.71 -1.11; In 35: -1.29 1.66 1.49; Ga 44: -0.61 1.20 -2.24; In 39: -1.10 -2.11 1.23; O 101: -2.32 -0.17 1.38; In 34: 1.54 2.47 0.02; In 2: 1.06 -0.31 3.23; O 81: 2.72 -0.99 2.00; In 40: 2.06 -0.74 -2.82; O 122: -0.41 1.20 3.37; O 110: -2.27 -2.76 -0.42; O 138: 0.29 3.17 1.70; O 140: 2.79 -1.95 -1.28; O 152: -0.09 -1.98 3.10; O 111: 0.03 -3.79 0.55; In 38: -1.60 -1.79 -3.06; In 30: -4.04 0.64 -1.93; Zn 62: -4.15 0.00 0.59", "about_this_form": ["Its H is bonded as at charge +1, and metals nearby trap the two further electrons. Except in Ga-rich films with no In, such forms nearly always lie over their site's form at +1 in HSE06, even with the Fermi level at the conduction edge.", "The film doesn't go back once this defect is undone, so its changes include a lasting rearrangement."], "nuclei": [{"nucleus": "²H of atom 168", "is": "a hydroxyl's H", "neighbours_(and_how_many_O_each_metal_has)": "nearest O at 0.975 and 1.89 Å; its O has Zn at 1.97 Å (4 O), In at 2.17 Å (6 O), In at 2.60 Å (6 O)", "C_Q_MHz": {"r²SCAN": 0.261, "LAK": 0.26, "HSE06": 0.263}, "η": {"r²SCAN": 0.04, "LAK": 0.04, "HSE06": 0.04}}, {"nucleus": "¹⁷O of atom 137", "is": "a hydroxyl's O", "neighbours_(and_how_many_O_each_metal_has)": "Zn at 1.97 Å (4 O), In at 2.17 Å (6 O), In at 2.60 Å (6 O); H at 0.975 Å", "from_the_defect_Å": 0.98, "in_the_perfect_film": "Zn at 1.93 Å (4 O), In at 2.15 Å (5 O), In at 2.22 Å (6 O), In at 2.26 Å (6 O)", "moved_from_there_Å": 0.51, "in_the_perfect_film_in_r²SCAN": {"C_Q_MHz": -2.6, "η": 0.98}, "C_Q_MHz": {"r²SCAN": -5.16, "LAK": -5.45, "HSE06": -5.22}, "η": {"r²SCAN": 0.24, "LAK": 0.19, "HSE06": 0.26}}, {"nucleus": "¹¹⁵In of atom 30", "is": "a metal with a share of the trapped electrons", "neighbours": "O at 2.09, 2.15 and 2.17 Å; nearest metal Zn at 2.60 Å", "from_the_defect_Å": 4.52, "in_the_perfect_film": "O at 2.03, 2.04, 2.06, 2.19 and 2.48 Å; nearest metal Ga at 3.03 Å", "moved_from_there_Å": 0.52, "s_electrons_gained_in_r²SCAN": 0.15, "in_the_perfect_film_in_r²SCAN": {"C_Q_MHz": 272, "η": 0.38}, "C_Q_MHz": {"r²SCAN": -275, "LAK": -286, "HSE06": -296}, "η": {"r²SCAN": 0.73, "LAK": 0.7, "HSE06": 0.72}}, {"nucleus": "⁶⁷Zn of atom 62", "is": "a metal with a share of the trapped electrons", "neighbours": "O at 2.00, 2.02 and 2.07 Å; nearest metal In at 2.60 Å", "from_the_defect_Å": 4.19, "in_the_perfect_film": "O at 1.92, 1.98, 2.01 and 2.02 Å; nearest metal Zn at 2.85 Å", "moved_from_there_Å": 0.1, "s_electrons_gained_in_r²SCAN": 0.06, "in_the_perfect_film_in_r²SCAN": {"C_Q_MHz": -18.7, "η": 0.34}, "C_Q_MHz": {"r²SCAN": -16.7, "LAK": -17.6, "HSE06": -17.9}, "η": {"r²SCAN": 0.96, "LAK": 0.92, "HSE06": 0.91}}], "other_atoms_within_4_Å": {"columns": "the atom (and its neighbours), its distance from the defect in Å, C_Q in MHz in the perfect film in r²SCAN, the same here in r²SCAN, LAK and HSE06, and η here in r²SCAN", "rows": ["O 89 (In2Ga) 1.89 5.85 5.60 5.28 5.78 0.43", "Zn 61 (4 O) 2.37 30.9 32.6 33.1 33.1 0.84", "O 112 (In2Ga) 2.43 4.96 4.98 4.64 5.22 0.21", "O 99 (In3Zn) 2.53 -1.86 -2.24 -2.10 -2.32 0.57", "In 35 (5 O, was 6 O) 2.58 163 186 185 195 0.68", "Ga 44 (4 O) 2.61 14.0 -7.3 -7.3 -7.5 0.39", "In 39 (6 O, was 5 O) 2.68 -173 -132 -132 -139 0.91", "O 101 (In2Zn2, was In2Zn) 2.71 5.45 -2.11 -1.96 -2.29 0.64", "In 34 (5 O) 2.91 366 349 342 368 0.17", "In 2 (6 O) 3.41 -195 340 337 355 0.62", "O 81 (In3Zn) 3.52 -1.66 1.33 1.28 1.34 0.65", "In 40 (6 O) 3.58 -190 -199 -196 -209 0.17", "O 122 (In2Zn2) 3.60 1.83 2.35 2.23 2.47 0.18", "O 110 (In2Ga, was In2Zn2) 3.60 -1.87 3.91 3.62 4.10 0.65", "O 138 (In3Zn) 3.61 -1.41 1.41 1.41 1.38 0.82", "O 140 (InZn2) 3.64 4.20 3.99 3.57 4.17 0.44", "O 152 (In3) 3.68 3.14 4.63 4.23 4.94 0.34", "O 111 (In2Zn) 3.83 6.16 4.12 3.61 4.42 0.31", "In 38 (4 O) 3.89 228 221 216 232 0.45"]}, "run_times": ["r²SCAN ground state, with core levels and field gradients, in VASP, 2 runs (168 to 169 atoms): 500 to 1,169 s each on 16 vCPUs (AMD EPYC, Intel Xeon).", "LAK ground state, with core levels and field gradients, in VASP (169 atoms): 808 s on 16 vCPUs (Intel Xeon).", "HSE06 ground state, with core levels and field gradients, in VASP (169 atoms): 4,488 s on 16 vCPUs (AMD EPYC)."]}